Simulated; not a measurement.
{"formula": "CrF3·3H2O", "space_group": "R3m", "property": "electric field gradients and quadrupole couplings", "method": {"name": "r²SCAN+U+rVV10 (U = 1 eV on Cr)", "program": "dft", "known_error": "In our tests on 74 crystals, none a known magnet or with a U, 83 quadrupole couplings lay typically 10% from the measured ones, but small ones can be far off, and in four salts with nearly degenerate d orbitals Fe's Mössbauer splittings were mostly 1.6 to 3 times too large."}, "notes": ["The gradients are for atoms at rest. Vzz is the tensor's principal value of largest size. A coupling is the size of eQVzz/h, for the isotope's tabulated quadrupole moment Q (Stone, IAEA, INDC(NDS)-0833, 2021).", "The gradients are those of the magnetic state, whose order, uneven filling of the orbitals or slight distortion can give a site a gradient or an asymmetry that the structure's symmetry forbids. Where it makes a site's atoms differ, the largest is given. An NQR line leaves out the hyperfine field of that order, which would split it.", "Our tests had no ²H. Where water or a CH₃, NH₃ or NH₄ group turns, a measured coupling is an average, and can be far smaller.", "The remaining notes are on the crystal's structure and ground state.", "In our tests on oxides, the gap in r²SCAN with a U missed measured ones by 0.5 eV on average, and was about as often too wide as too narrow.", "r²SCAN+U+rVV10 can choose the wrong magnetic order, or give one to a crystal that really has none."], "caution": "The crystal's structure or ground state is in some doubt; see the notes after the results.", "structure": {"cell": {"a": 7.209, "c": 7.532}, "sites": [["Cr", "3a", 0, 0, 0], ["O", "9b", 0.1281, 0.8719, 0.1559], ["H", "18c", 0.0601, 0.3452, 0.1657], ["F", "9b", 0.2069, 0.7931, 0.5259]], "relaxed_in": "r²SCAN+U+rVV10 (U = 1 eV on Cr)", "starting_structure": "a guess, made by putting other elements into another crystal's structure, and relaxing or resizing it with learned potentials"}, "values": {"sites": {"Cr": {"Vzz_1e21_V_per_m2": -0.4, "asymmetry": 0.0, "isotope": "53Cr", "quadrupole_coupling_size_MHz": 1.45, "highest_NQR_line_MHz": 0.724}, "O": {"Vzz_1e21_V_per_m2": -14.1, "asymmetry": 0.54, "Vzz_axis": "at 84° to the line to its nearest atom, an H", "isotope": "17O", "quadrupole_coupling_size_MHz": 8.75, "highest_NQR_line_MHz": 2.5}, "H": {"Vzz_1e21_V_per_m2": 3.14, "asymmetry": 0.15, "isotope": "2H", "quadrupole_coupling_size_MHz": 0.217, "highest_NQR_line_MHz": 0.171}, "F": {"Vzz_1e21_V_per_m2": 7.86, "asymmetry": 0.63}}}, "ground_state": {"method": "r²SCAN+U+rVV10", "program": "dft", "energy_above_hull_meV_per_atom": 0, "magnetic_order": "ferromagnetic", "kind_of_order_is_decided_in_this_method": false}, "notes_on_the_results": {"notes": ["By Löwdin's projections, O's p orbital along the axis of Vzz holds 1.93 electrons, and the two across it 1.57 each on average. These counts move charge from anions to cations, so they compare only between sites with like neighbours, and to about 0.03 electron. In our tests such counts followed large changes of a gradient, but not always those of about 10%.", "The remaining notes are on the crystal's structure and ground state.", "The magnetic order is undecided, since the lowest states are too close to rank with confidence."]}, "run_times": {"this_property": ["r²SCAN+U+rVV10 single point with electric field gradients (13 atoms, 432 k-points, spin-polarised): 11 s on 16 vCPUs (Intel Xeon).", "r²SCAN+U+rVV10 single point (13 atoms, 432 k-points, spin-polarised): 20 s on 16 vCPUs (Intel Xeon).", "Together these used 8.3 vCPU-minutes."]}}